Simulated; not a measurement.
{"formula": "TiMo3N4", "space_group": "Pm-3m", "property": "Bader charges", "method": {"name": "r²SCAN, with Bader's analysis of the density", "program": "our DFT code", "known_error": "In our tests on over 100 crystals, our DFT code's and VASP's mean charges of an element differed by 0.01 e in the median, and by about 0.3 e at most, in perchlorates, where our DFT code's match a calculation with all the electrons."}, "notes": ["A Bader charge is not an oxidation state: in a salt it's usually smaller, and in an alloy it also counts how the atoms share the space.", "Our own script averages the atoms' charges, and gives any maximum of the density on a bond between two like atoms of a non-metal or metalloid to those atoms.", "Electrons between the atoms, as in an electride, count as an atom's unless the density has a maximum there."], "caution": "The crystal's structure or ground state is in some doubt; see the notes after the results.", "values": {"mean_charges_e": {"Ti": 1.83, "Mo": 1.62, "N": -1.67}, "mean_basin_volumes_Å3": {"Ti": 7.9, "Mo": 11.0, "N": 9.9}}, "structure": {"cell": {"a": 4.32}, "sites": [["Ti", "1a", 0, 0, 0], ["Mo", "3c", 0, 0.5, 0.5], ["N", "1b", 0.5, 0.5, 0.5], ["N", "3d", 0.5, 0, 0]], "relaxed_in": "r²SCAN", "starting_structure": "an ordered model of a disordered alloy, made by putting other elements into a structure from the Materials Project or the Crystallography Open Database and relaxing it with the learned potential PET-OMat"}, "ground_state": {"method": "r²SCAN", "program": "our DFT code", "energy_above_hull_meV_per_atom": 311, "magnetic_order": "ferrimagnetic"}, "notes_on_the_results": {"notes": ["The remaining notes are on the crystal's structure and ground state.", "Only some starts reach its moments, and DFT often gives such a metal moments that the real one lacks, so this one's may not be real."]}, "run_times": {"this_property": ["Our DFT code, r²SCAN single point with Bader charges (8 atoms, 1,024 k-points, spin-polarised): 45 s on 4 vCPUs (AMD EPYC)."]}}